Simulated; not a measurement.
{"formula": "Li2AgAuI4", "space_group": "I-42m", "property": "refractive index and optical absorption", "method": {"name": "r²SCAN+rVV10 by independent particles, moved to HSE06's gap, without excitons, local fields, phonons or spin–orbit coupling", "program": "dft", "known_error": "In our tests on 54 crystals with direct gaps over 1.2 eV, it missed the refractive index measured below the gap by 3% on average, while Abbe numbers were about a quarter too high, and absorption near the edge was often only half the measured."}, "notes": ["If p, d or f levels of Au and I form a band edge, spin–orbit coupling mixes them, which can shrink the spread between polarisations.", "The onsets share the error of HSE06's gap. In our tests on 80 compounds of Cu or Ag, HSE06 missed the measured gap by 0.35 eV on average, and was usually too narrow.", "The remaining notes are on the crystal's structure and ground state.", "r²SCAN+rVV10 puts Cu's and Ag's filled d levels too high, so such a compound's gap is typically 1 to 2 eV too narrow, and can close.", "With spin–orbit coupling a gap in r²SCAN+rVV10 is usually too narrow, so it needn't be nearer the real one than the gap without."], "caution": "Some of these results are doubtful; see the notes after them.", "structure": {"cell": {"a": 6.472, "c": 12.496}, "sites": [["Li", "4d", 0, 0.5, 0.25], ["Ag", "2a", 0, 0, 0], ["Au", "2b", 0, 0, 0.5], ["I", "8i", 0.2478, 0.2478, 0.3699]], "relaxed_in": "r²SCAN+rVV10", "starting_structure": "a calculated one from the Alexandria database"}, "values": {"refractive_index_at_long_wavelengths": 2.07, "electronic_permittivity": 4.29, "refractive_index_at_589_nm": 2.17, "refractive_index_at_589_nm_by_polarisation": {"across c": 2.18, "along c": 2.15}, "birefringence_at_long_wavelengths": 0.019, "birefringence_at_589_nm": 0.03, "abbe_number": 13, "onset_of_direct_absorption_at_1_per_μm_eV": 2.98, "onset_above_band_gap_eV": 0.04, "onset_of_direct_absorption_at_10_per_μm_eV": 3.83, "direct_absorption_at_589_nm_per_μm": 0, "efficiency_of_an_ideal_solar_cell_0.5_μm_thick_by_direct_absorption_percent": 4.6}, "ground_state": {"method": "r²SCAN+rVV10", "program": "dft", "energy_above_hull_meV_per_atom": 71, "magnetic_order": "none"}, "notes_on_the_results": {"notes": ["Every transition is moved up by 0.72 eV, which makes the least direct gap 2.95 eV, as in HSE06. That is also its band gap.", "The transition across r²SCAN+rVV10's least direct gap, at Γ, is allowed: its Kane energy 2|p|²/m is 3.56 eV, as a mean over polarisations (5.3 across c and 0.00 along c). That is summed over the 2 transitions within about 0.03 eV of the lowest.", "Some polarisation reaches 1 per μm at 2.97 eV, and at 3.12 eV all of them do, a spread of 0.15 eV. By axis, it is first reached at 2.97 eV across c and 3.12 eV along c.", "Up to 10 eV, the mean ε₂, smoothed by 0.1 eV, has peaks of 4.4 at 4.2 eV, 2.2 at 5.4 eV and 9.4 at 7.6 eV.", "Sunlight (AM1.5G) offers 2.2 mA/cm² above the band gap of 2.95 eV, of which a film 500 nm thick on a mirror, with no reflection at its front, absorbs 1.9. With only the radiative loss of a perfect absorber with that gap, a film's efficiency would be 4.6%.", "Spin–orbit coupling, which is left out, narrows the least direct gap by 0.25 eV, and may move the onsets by as much. The Abbe number would be lower, with the edge so near to blue light."]}, "run_times": {"this_property": ["HSE06 single point with band energies (8 atoms, 32 k-points, bands at 2 k-points): 27 s on 16 vCPUs (Intel Xeon).", "r²SCAN+rVV10 single point with independent-particle optics (8 atoms, 75 k-points, 102 bands, k·p interpolation between the k-points): 59 s on 4 vCPUs (Intel Xeon).", "r²SCAN+rVV10 single point with independent-particle optics (8 atoms, 75 k-points, 1 k-point for the optics, 17 empty bands): 44 s on 4 vCPUs (Intel Xeon).", "Together these used 14 vCPU-minutes."]}}